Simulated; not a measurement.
{"material": "amorphous Sb₂₈Se₅₂S₂₀", "nominal_atomic_percent": {"S": 20.0, "Sb": 28.0, "Se": 52.0}, "how_its_cells_were_made": "A learned potential (a NEP) cooled 6 melts of about 100 atoms (starting temperature 1200 K) at 0.7 K/ps, under 0.3 GPa, and another, PET-MAD, annealed them. VASP, in r²SCAN+rVV10 without spin, then relaxed each glass's atoms and volume at 0 K. The melts were cooled under a load, which was chosen to bring six trial glasses near their measured densities. So fast a quench leaves more disorder than a real glass has, and the composition may really crystallise or unmix.", "cells": 6, "density": {"method": "The volume that VASP's r²SCAN+rVV10 gave after the learned potential's quench.", "known_error": "It was about 4% under the measured density in 32 chalcogenide glasses and films.", "g_per_cm3": 4.66}, "thermal_conductivity": {"method": "Calculated by the harmonic theory of Allen and Feldman, in r²SCAN+rVV10 without spin, by our plane-wave PAW DFT code. That relaxed each cell's atoms again at its volume, to 0.003 eV/Å, and found its force constants by perturbation theory, at 300 eV and Γ. They were interpolated to 4×4×4 wavevectors, with the long-ranged forces of the Born charges. Those forces are left out in cells 1, 2, 3, 4 and 6, where the filled and empty levels at that k-point, which may be a defect's, lie within 0.5 eV, and the levels there are smeared by 0.05 eV. A mode's diffusivity sums its couplings to the others by the heat flux, and we gave that sum's delta function a Gaussian's standard deviation of 0.36 to 0.38 meV, which is four spacings of the lower half of the modes. The modes have Bose–Einstein statistics, and the structure is frozen at every temperature. Anharmonicity, the long free paths of sound waves, any electrons' heat and a film's interfaces are left out.", "known_error": "It usually reads low, and it failed its check on changes. For about 35 chalcogenide glasses and films at room temperature, it gave a median of about 0.75 of the measured value, and 0.6 to 1.15 for eight in ten. Most bulk selenides read about 0.7, as did Ge₂Sb₂Te₅, the best-measured film, while one laboratory's films and two Te-rich glasses mostly read high. It followed the changes among bulk Ge–Ga–Se glasses, but among like tellurides it did worse than assuming none. Other temperatures are unchecked, and many such glasses soften or crystallise below 600 K.", "numerical_tests": "In tests on about ten chalcogenide cells, another k-point moved the value at 300 K by up to 4%, and the recommended 500 eV by about 1% at most. Leaving out the Born charges' forces lowered it by 2 to 6%. VASP's force constants, with our own sum, gave 7% more in one cell. Twice the atoms moved GeSe₂'s by −1 ± 3%.", "cautions": ["Some of these results are doubtful; see the notes after them."], "at_300_k_w_per_m_k": 0.167, "its_standard_error_over_the_cells": 0.005, "by_cell_at_300_k_w_per_m_k": {"1": 0.183, "2": 0.168, "3": 0.167, "4": 0.153, "5": 0.177, "6": 0.157}, "thermal_diffusivity_at_300_k_mm2_per_s": 0.123, "by_temperature_w_per_m_k": {"100 K": 0.152, "150 K": 0.161, "200 K": 0.164, "250 K": 0.166, "300 K": 0.167, "400 K": 0.168, "500 K": 0.169, "600 K": 0.169}, "notes_on_the_results": {"cautions": ["In cell 1, some interpolated modes away from Γ are imaginary, and are left out.", "In cell 1, halving or doubling the Gaussian changes the value at 300 K by 15%.", "In cell 1, halving or doubling the Gaussian changes the value at 100 K by 17%."]}}, "minimum_thermal_conductivity": {"method": "Cahill and Pohl's formula, for comparison, with the speeds of sound from Voigt's averages of VASP's r²SCAN+rVV10 elastic constants. For those a learned potential proposed how the ions follow a strain.", "known_error": "It reads high. For about 35 chalcogenides, the value at 300 K was a median 1.3 times the measured one, and 1.1 to 2.1 for eight in ten. Such cells' Young's moduli average about 14% under the measured ones, so the speeds are probably a little low.", "longitudinal_and_transverse_speeds_km_per_s": [2.35, 1.25], "at_300_k_w_per_m_k": 0.28, "at_high_temperature_w_per_m_k": 0.29}, "thermodynamics": {"method": "Our harmonic sums over the same r²SCAN+rVV10 modes of our DFT code, at constant volume.", "known_error": "They weren't checked against measurements. They leave out anharmonicity, expansion, the glass transition and the configurational entropy.", "heat_capacity_j_per_g_k": {"100 K": 0.219, "150 K": 0.257, "200 K": 0.275, "250 K": 0.285, "300 K": 0.291, "400 K": 0.297, "500 K": 0.3, "600 K": 0.302}, "vibrational_entropy_at_300_k_j_per_k_and_mole_of_atoms": 42.4, "zero_point_energy_mev_per_atom": 25.6}, "vibrations": {"method": "Our sums over the same harmonic r²SCAN+rVV10 modes and Allen–Feldman diffusivities of our DFT code, with the cells pooled. A participation ratio is 1 where all atoms share a mode's energy equally.", "known_error": "They weren't checked against measurements. In four cells of various glasses, VASP's wavenumbers agreed within about 5 cm⁻¹ (root mean square). So small a cell describes the lowest band poorly, and overstates a localised mode's participation ratio.", "columns": ["per cent of the modes", "their mean diffusivity in mm²/s", "per cent of the conductivity at 300 K", "their mean participation ratio at Γ", "per cent of the infrared intensity at Γ, by the Born charges of cell 5"], "by_wavenumber_per_cm": {"0 to 50": [17.2, 0.313, 45.8, 0.45, 5.7], "50 to 100": [27.1, 0.153, 35.1, 0.42, 16.1], "100 to 150": [17.0, 0.078, 11.0, 0.26, 17.6], "150 to 200": [14.2, 0.045, 5.2, 0.16, 26.3], "200 to 250": [10.6, 0.024, 2.0, 0.11, 10.2], "250 to 300": [7.1, 0.013, 0.7, 0.05, 9.4], "300 to 350": [4.8, 0.007, 0.2, 0.03, 12.6], "350 to 400": [1.6, 0.0, 0.0, 0.02, 1.8], "400 to 450": [0.3, 0.0, 0.0, 0.02, 0.0], "450 to 500": [0.1, 0.0, 0.0, 0.02, 0.0], "500 to 550": [0.1, 0.0, 0.0, 0.02, 0.2]}}, "run_times": ["r²SCAN+rVV10 relaxation, perturbation theory and Allen–Feldman sums in our DFT code, 5 runs (100 atoms): 594 to 969 s each on 16 vCPUs (AMD EPYC).", "r²SCAN+rVV10 relaxation, perturbation theory with a field and Allen–Feldman sums in our DFT code (100 atoms): 971 s on 16 vCPUs (AMD EPYC)."]}